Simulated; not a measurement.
{"formula": "K4HgNp3O12", "space_group": "Im-3m", "property": "magnetic ground state among collinear orders", "method": {"name": "r²SCAN+U (U = 1 eV on Np)", "program": "dft", "known_error": "Our tests don't give its error for the magnetic order of a compound of Np or Pu, and it can choose the wrong order, or give one to a crystal that really has none."}, "notes": ["The moments are spins alone, and a site's is that within a sphere whose radius is about 0.4 of its atom's shortest bond.", "A label such as O2 counts that element's sites, in the structure's order.", "The values with spin–orbit coupling rest on a further run, with no atom moved and the spins started along c. All the others leave it out. A small change in an actinide's spin doesn't show that the coupling matters little.", "The moments on neptunium are the spins alone, without the orbital moment, which opposes the spin and is usually as large or larger. The real moments on neptunium, and their order, may be quite different, or they may vanish.", "With spin–orbit coupling a gap in r²SCAN+U is usually too narrow, so it needn't be nearer the real one than the gap without."], "caution": "Some of these results are doubtful; see the notes after them.", "values": {"magnetic_order": "antiferromagnetic", "kind_of_order_is_decided_in_this_method": true, "net_moment_μB_per_formula_unit": 0.0, "site_moments_μB": {"Np": [0.98, -0.98], "O2": [0.05, -0.05]}, "with_spin_orbit": {"sizes_of_spin_moments_μB": {"Np": 0.92}}, "without_it_on_the_same_k_points": {"sizes_of_spin_moments_μB": {"Np": 0.98}}, "list_of_orders": [{"order": "the ground state's order (spins opposed in all of the Np–Np pairs at 4.27 Å)", "energy_meV_per_magnetic_atom": -16.8}, {"order": "spins opposed in 2/3 of the Np–Np pairs at 4.27 Å", "energy_meV_per_magnetic_atom": -14.1}, {"order": "spins opposed in 1/3 of the Np–Np pairs at 4.27 Å", "energy_meV_per_magnetic_atom": -8.6}, {"order": "parallel spins", "energy_meV_per_magnetic_atom": 0}]}, "structure": {"cell": {"a": 8.545}, "sites": [["K", "8c", 0.25, 0.25, 0.25], ["Hg", "2a", 0, 0, 0], ["Np", "6b", 0, 0.5, 0.5], ["O", "12d", 0.25, 0, 0.5], ["O", "12e", 0.2747, 0, 0]], "relaxed_in": "r²SCAN+U (U = 1 eV on Np)", "starting_structure": "a calculated one from the Alexandria database"}, "ground_state": {"method": "r²SCAN+U", "program": "dft", "energy_above_hull_meV_per_atom": 10}, "notes_on_the_results": {"notes": ["By their coarse meshes of k-points, the list's energies can be several meV off.", "Spins are opposed in all of the Np–Np pairs at 4.27 Å and in none at 6.04 Å. The spins form alternating (111) layers, 2.5 Å apart. The pairs that O bridges at over 140° are Np–O–Np at 4.27 Å (180°), all opposed.", "This is the lowest state found from five collinear starts. The list's distances and energies, per Np, are from rougher runs with fewer k-points, on the structure relaxed from parallel spins. With the full k-points, and relaxed only where that promised a gain, this state lies 16.9 meV per Np below parallel spins. Relaxing this order promised next to no gain, so its structure is the one to which the parallel start relaxed. The list leaves out the state without moments, which lies at +903.", "The electrons with a U may settle in several states, and this is the lowest that a search found in this cell.", "The ground state's band edges weren't searched for again with spin–orbit coupling, so its gap with that may be too wide."]}}